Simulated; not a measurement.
{"formula": "Y2NiGa", "space_group": "P4/mmm", "property": "electric field gradients and quadrupole couplings", "method": {"name": "r²SCAN", "program": "our DFT code", "known_error": "In our tests on 74 crystals, none a known magnet or with a U, 83 quadrupole couplings lay typically 10% from the measured ones, but small ones can be far off, and in four salts with nearly degenerate d orbitals Fe's Mössbauer splittings were mostly 1.6 to 3 times too large."}, "notes": ["The gradients are for atoms at rest. Vzz is the tensor's principal value of largest size. A coupling is the size of eQVzz/h, for the isotope's tabulated quadrupole moment Q (Stone, IAEA, INDC(NDS)-0833, 2021).", "The gradient at Ni is less sure than the known error says. In our repeats of gradients over 0.3 × 10²¹ V/m² that passed our other checks, our DFT code's and VASP's sizes differed by over a quarter at 17 of 48 sites of Ni and 12 of 44 of Ir, against 4% of all others.", "The gradients are those of the magnetic state, whose order, uneven filling of the orbitals or slight distortion can give a site a gradient or an asymmetry that the structure's symmetry forbids. Where it makes a site's atoms differ, the largest is given. An NQR line leaves out the hyperfine field of that order, which would split it."], "caution": "Some of these results are doubtful; see the notes after them.", "values": {"sites": {"Y": {"Vzz_1e21_V_per_m2": -0.22, "asymmetry": 0.0}, "Ni": {"Vzz_1e21_V_per_m2": 0.3, "asymmetry": 0.0, "isotope": "61Ni", "quadrupole_coupling_size_MHz": 1.18, "highest_NQR_line_MHz": 0.59}, "Ga": {"Vzz_1e21_V_per_m2": -3.75, "asymmetry": 0.0, "Vzz_axis": "along c", "isotope": "69Ga", "quadrupole_coupling_size_MHz": 15.5, "highest_NQR_line_MHz": 7.76}}}, "structure": {"cell": {"a": 3.441, "c": 7.105}, "sites": [["Y", "2g", 0, 0, 0.232], ["Ni", "1c", 0.5, 0.5, 0], ["Ga", "1d", 0.5, 0.5, 0.5]], "relaxed_in": "r²SCAN", "starting_structure": "a calculated one from the Alexandria database"}, "ground_state": {"method": "r²SCAN", "program": "our DFT code", "energy_above_hull_meV_per_atom": 87, "magnetic_order": "antiferromagnetic", "kind_of_order_is_decided_in_this_method": false}, "notes_on_the_results": {"notes": ["By Löwdin's projections, Ga's p orbital along the axis of Vzz holds 0.92 electrons, and the two across it 0.76 each on average. These counts move charge from anions to cations, so they compare only between sites with like neighbours, and to about 0.03 electron. In our tests an imbalance of under 0.2 electron followed the gradient poorly.", "At Y and Ni, a coarser mesh of k-points may change the gradient by up to a quarter, or by 0.04 × 10²¹ V/m² where it is small.", "The remaining notes are on the crystal's structure and ground state.", "Another structure of this formula, one from Alexandria in space group P2_1/m, lies 44 meV per atom below the crystal.", "The magnetic order is undecided, since the lowest states are too close to rank with confidence. Only some starts reach its moments, and DFT often gives such a metal moments that the real one lacks, so this one's may not be real."]}, "run_times": {"this_property": ["Our DFT code, r²SCAN single point with electric field gradients, 2 runs (8 atoms, spin-polarised): 27 s (1,210 k-points) and 52 s (2,304 k-points) on 16 vCPUs (Intel Xeon).", "Our DFT code, r²SCAN single point (8 atoms, 1,280 k-points, spin-polarised): 42 s on 16 vCPUs (Intel Xeon).", "Together these used 32 vCPU-minutes."]}}